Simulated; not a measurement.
{"formula": "Y7CoCl12", "space_group": "R-3", "property": "spin–orbit splittings at the band edges", "method": {"name": "r²SCAN with spin–orbit coupling", "program": "dft", "known_error": "In our tests on 11 semiconductors with no atom heavier than tellurium, r²SCAN's split-off energies were typically 5% under the measured ones (in Carrier and Wei, arXiv:cond-mat/0403409), while its gaps are usually too narrow, and its spin splittings have had only one test against measurement (Sakano et al., arXiv:1205.3005)."}, "notes": ["The bands, and so the gap, were made self-consistent with spin–orbit coupling, with no atom moved.", "The crystal has an inversion, which with time reversal keeps every level twofold, so no band's spins are split.", "Coordinates of k are in the reciprocal axes of the conventional cell."], "caution": "The crystal's structure or ground state is in some doubt; see the notes after the results.", "structure": {"cell": {"a": 13.854, "c": 9.792}, "sites": [["Y", "3a", 0, 0, 0], ["Y", "18f", 0.0417, 0.1681, 0.3529], ["Co", "3b", 0, 0, 0.5], ["Cl", "18f", 0.0185, 0.5845, 0.1577], ["Cl", "18f", 0.045, 0.1725, 0.8409]], "relaxed_in": "r²SCAN+rVV10", "starting_structure": "a guess, made by putting other elements into another crystal's structure, and relaxing or resizing it with learned potentials"}, "values": {"r²SCAN_gap_without_the_coupling_eV": 0.4, "r²SCAN_gap_with_the_coupling_eV": 0.4, "valence_top_at": "near k = (0.37, −0.02, 0.21)", "conduction_bottom_at": "zone-boundary point k = (0.5, 0, 0.5)", "valence_spin_splitting_meV": 0, "valence_spin_splitting_coefficient_α_eV_Å": 0, "conduction_spin_splitting_meV": 0, "conduction_spin_splitting_coefficient_α_eV_Å": 0}, "ground_state": {"method": "r²SCAN+rVV10", "program": "dft", "energy_above_hull_meV_per_atom": 8, "magnetic_order": "none"}, "notes_on_the_results": {"notes": ["Without the coupling, neither edge is a threefold level that lies clear of the other bands, so no split-off energy is given.", "The remaining notes are on the crystal's structure and ground state.", "In r²SCAN+rVV10, a gap as narrow as this crystal's is often half the real one, or less."]}, "run_times": {"this_property": ["r²SCAN single point (20 atoms, 3×3×3 k-mesh): 7 s on 4 vCPUs (AMD EPYC).", "r²SCAN single point (20 atoms, 100 k-points): 13 s on 16 vCPUs (Intel Xeon).", "r²SCAN single point with band energies, 3 runs (20 atoms, 54 k-points): from 8 s (bands at 46 k-points) to 20 s (bands at 30 k-points) on 16 vCPUs, summing to 41 s.", "r²SCAN+SOC single point with band energies (20 atoms, 28 k-points, with a search for the band edges over many further k-points): 29 s on 16 vCPUs (Intel Xeon).", "Together these used 23 vCPU-minutes."]}}